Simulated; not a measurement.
{"formula": "Ca2Ag7Al12", "space_group": "P-6", "property": "plasma frequency and Fermi velocity", "method": {"name": "r²SCAN", "program": "The DFT code and BoltzTraP2 26.3.1", "known_error": "In our tests on 28 metals, its plasma frequencies missed the measured ones by 13% in the median and were mostly too high, most of all in the magnets Fe and FeSn, at 1.7 and 2.6 times the measured."}, "notes": ["BoltzTraP2 interpolated the bands from 464 irreducible k-points. The sums over the Fermi surface are at 300 K, without spin–orbit coupling. The plasma frequency is Drude's, unscreened. All electrons are taken to have one mean free path λ, which isn't calculated. Correlations that make electrons heavier are left out."], "values": {"plasma_frequency_eV": 3.93, "rms_fermi_velocity_1e5_m_per_s": 6.24, "resistivity_times_mean_free_path_1e-16_ohm_m2": 21.1, "lowest_plasma_frequency_eV": 3.32, "highest_plasma_frequency_eV": 4.93, "resistivity_times_mean_free_path_along_best_axis_1e-16_ohm_m2": 13.7, "resistivity_times_mean_free_path_along_worst_axis_1e-16_ohm_m2": 28.9}, "structure": {"cell": {"a": 10.373, "c": 4.169}, "sites": [["Ca", "1a", 0, 0, 0], ["Ca", "1d", "1/3", "2/3", 0.5], ["Ag", "1e", "2/3", "1/3", 0], ["Ag", "3j", 0.0558, 0.4625, 0], ["Ag", "3k", 0.2435, 0.2177, 0.5], ["Al", "3j", 0.1219, 0.7417, 0], ["Al", "3j", 0.3758, 0.1845, 0], ["Al", "3k", 0.0355, 0.2883, 0.5], ["Al", "3k", 0.5408, 0.4176, 0.5]], "relaxed_in": "r²SCAN", "starting_structure": "a calculated one from the Alexandria database"}, "ground_state": {"method": "r²SCAN", "program": "dft", "energy_above_hull_meV_per_atom": 64, "magnetic_order": "none"}, "notes_on_the_results": {"notes": ["The plasma frequency is 3.32 eV in the ab plane and 4.93 along c, with a root mean square of 3.93. On their own k-mesh, these sums have 0.28 states per eV and atom at the Fermi level.", "The resistivity times λ is 28.9 × 10⁻¹⁶ Ω m² in the ab plane and 13.7 along c, with a harmonic mean of 21.1."]}, "run_times": {"this_property": ["r²SCAN single point with band energies, 7 runs (21 atoms, 160 k-points): from 16 s (bands at 81 k-points) to 2.2 min (bands at 320 k-points) on 16 vCPUs, summing to 7.7 min.", "BoltzTraP2, band interpolation and Boltzmann transport, 4 runs (21 atoms): from 5 s (10 bands, 30 irreducible k-points) to 6 s (11 bands, 464 irreducible k-points) on 4 vCPUs (AMD EPYC), summing to 21 s.", "Together these used 2.1 vCPU-hours."]}}